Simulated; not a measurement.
{"formula": "Ni3Sn4", "space_group": "C2/m", "property": "the elastic constants, and the bulk, shear and Young's moduli", "method": {"name": "small strains, starting from the crystal as relaxed in LDA", "program": "our DFT code", "run_in": "LDA", "as_run": ["Our DFT code strained the relaxed crystal, in LDA."], "in_general": "The cell is strained slightly along each independent direction, its atoms are relaxed, and the elastic constants are read from the stresses, in the ground state's own method and magnetic order. The moduli are Hill's means for a dense polycrystal at 0 K. They say how a perfect crystal gives at first, and nothing of when it yields or breaks. Our DFT code, VASP or ABINIT gives the forces and stresses, and our own scripts fit the constants to them. Outside our DFT code they also relax the atoms, and they correct VASP's stress for its cutoff."}, "notes": ["Our DFT code strained the relaxed crystal, in LDA."], "values": {"bulk_modulus_in_GPa": 125, "shear_modulus_in_GPa": 58, "Young's_modulus_in_GPa": 152}, "structure": {"cell": {"a": 12.008, "b": 3.984, "c": 5.141, "beta": 105.14}, "sites": [["Ni", "2a", 0, 0, 0], ["Ni", "4i", 0.216, 0, 0.336], ["Sn", "4i", 0.1713, 0, 0.8116], ["Sn", "4i", 0.4274, 0, 0.6875]], "relaxed_in": "LDA", "starting_structure": "a measured one from the Crystallography Open Database"}, "notes_on_the_results": {"notes": ["Elastic constants in GPa (atoms relaxed under strains of about 2%, x along a and y in the plane of a and b): C₁₁ = 218, C₁₂ = 83.7, C₁₃ = 78.8, C₂₂ = 190, C₂₃ = 100, C₃₃ = 202, C₄₄ = 73.5, C₅₅ = 59.1, C₆₆ = 55.9, C₁₅ = −27.6, C₂₅ = 7.5, C₃₅ = −7.1, C₄₆ = 11.7.", "A polycrystal, by Hill's mean: bulk modulus 125 GPa, shear modulus 58.5 GPa, Young's modulus 152 GPa, Poisson's ratio 0.30."]}, "run_times": {"this_calculation": ["Our DFT code, LDA relaxation in a fixed cell for the elastic constants, 8 runs (7 atoms, 3,757 k-points): from 74 s (4 steps) to 9.1 min (6 steps) on 16 vCPUs, summing to 30 min."]}}